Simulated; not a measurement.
{"formula": "Y2MgPtO6", "space_group": "P2_1/c", "property": "spin–orbit splittings at the band edges", "method": {"name": "r²SCAN with spin–orbit coupling", "program": "dft", "known_error": "In our tests on 11 semiconductors with no atom heavier than tellurium, r²SCAN's split-off energies were typically 5% under the measured ones (in Carrier and Wei, arXiv:cond-mat/0403409), while its gaps are usually too narrow, and its spin splittings have had only one test against measurement (Sakano et al., arXiv:1205.3005)."}, "notes": ["The bands, and so the gap, were made self-consistent with spin–orbit coupling, with no atom moved.", "The crystal has an inversion, which with time reversal keeps every level twofold, so no band's spins are split.", "Coordinates of k are in the reciprocal axes of the conventional cell.", "The remaining notes are on the crystal's structure and ground state.", "In our tests on compounds of Rh, Ir, Pd, Pt or Au with oxygen or a halogen, the gap in r²SCAN was typically 30 to 50% narrower than HSE06's, which may itself be too wide."], "values": {"r²SCAN_gap_without_the_coupling_eV": 2.65, "r²SCAN_gap_with_the_coupling_eV": 2.56, "valence_top_at": "zone-boundary point k = (0.5, 0.5, −0.5)", "conduction_bottom_at": "zone-boundary point k = (0.5, 0.5, −0.5)", "valence_spin_splitting_meV": 0, "valence_spin_splitting_coefficient_α_eV_Å": 0, "conduction_spin_splitting_meV": 0, "conduction_spin_splitting_coefficient_α_eV_Å": 0}, "structure": {"cell": {"a": 5.308, "b": 5.665, "c": 9.271, "beta": 124.46}, "sites": [["Y", "4e", 0.271, 0.0727, 0.7496], ["Mg", "2a", 0, 0, 0], ["Pt", "2d", 0.5, 0, 0.5], ["O", "4e", 0.1326, 0.0463, 0.2525], ["O", "4e", 0.2491, 0.6936, 0.0591], ["O", "4e", 0.3749, 0.1969, 0.06]], "relaxed_in": "r²SCAN", "starting_structure": "a guess, made by putting other elements into another crystal's structure, and relaxing or resizing it with learned potentials"}, "ground_state": {"method": "r²SCAN", "program": "dft", "energy_above_hull_meV_per_atom": 20, "magnetic_order": "none"}, "notes_on_the_results": {"notes": ["Without the coupling, neither edge is a threefold level that lies clear of the other bands, so no split-off energy is given."]}, "run_times": {"this_property": ["r²SCAN+SOC single point with band energies (20 atoms, 48 k-points, with a search for the band edges over many further k-points): 16 s on 16 vCPUs (AMD EPYC)."]}}